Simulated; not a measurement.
{"formula": "CuInZrSe2S", "space_group": "Cmcm", "property": "orbital make-up of the electronic states", "method": {"name": "r²SCAN, with Löwdin's projections of the states", "program": "our DFT code", "known_error": "In our tests on 61 crystals, our DFT code and VASP agreed within 0.05 eV on a centre and 1 point on a share nine times in ten, but another choice of orbitals often changes a share by 10 to 60% of itself, and typically moves a centre by 0.1 eV, or by 0.3 for an early metal's d and 0.7 for a metal's p."}, "notes": ["Our DFT code projects the states on free atoms' orbitals, made orthogonal by Löwdin's method, and our own script averages over energy, so counts and shares are approximate.", "A shell's centre is the mean energy of the middle 80% of its filled states, over all its element's atoms, and its marks are the means around their 10% and 90% points. Its count includes its share of the bonds, so a formally empty shell has one too.", "Energies are from the valence-band top, and states are counted down to −12 eV, or −17 for In 5s, In 5p, Zr 4d, Se 4p and S 3p. A shell may have gaps between its marks, so its centre is a mean and needn't be a level. Weight in a distant band can pull a mark far out, and the centre too.", "The shares of the highest filled and the lowest empty state are means over any states that are degenerate with them. Those within 0.3 eV can differ, since a flatter band nearby can outweigh that state.", "The rest of the states lies in shells that aren't named, such as most elements' outer s, or in no orbital, as between the atoms. Most metals' empty p shells aren't projected on, so their neighbours' counts and shares take in part of that weight.", "These states are calculated without spin–orbit coupling, which would split In 5p and Se 4p.", "The remaining notes are on the crystal's structure and ground state.", "r²SCAN puts Cu's and Ag's filled d levels too high, so such a compound's gap is typically 0.6 to 1.1 eV too narrow, and can close."], "values": {"filled_shells": {"Cu 3d": {"electrons_per_atom": 9.7, "centre_eV": -2.72, "lower_mark_eV": -4.3, "upper_mark_eV": -1.3}, "In 5s": {"electrons_per_atom": 1.8, "centre_eV": -3.47, "lower_mark_eV": -6.3, "upper_mark_eV": -1.0}, "In 5p": {"electrons_per_atom": 1.0, "centre_eV": null, "lower_mark_eV": null, "upper_mark_eV": -1.7}, "Zr 4d": {"electrons_per_atom": 2.8, "centre_eV": null, "lower_mark_eV": null, "upper_mark_eV": -1.3}, "Se 4p": {"electrons_per_atom": 4.6, "centre_eV": -3.21, "lower_mark_eV": -5.2, "upper_mark_eV": -1.2}, "S 3p": {"electrons_per_atom": 4.7, "centre_eV": -4.12, "lower_mark_eV": -6.0, "upper_mark_eV": -1.2}}, "shares_within_0.3_eV_of_the_valence_band_top_percent": {"Se 4p": 33, "In 5s": 23, "S 3p": 19, "Cu 3d": 14, "Zr 4d": 6, "In 5p": 1, "the rest": 3}, "shares_within_0.3_eV_of_the_conduction_band_bottom_percent": {"Zr 4d": 75, "Se 4p": 13, "In 5p": 3, "Cu 3d": 2, "In 5s": 1, "S 3p": 1, "the rest": 6}, "shares_of_the_highest_filled_state_percent": {"In 5s": 30, "Se 4p": 29, "S 3p": 21, "Cu 3d": 16, "In 5p": 1, "the rest": 3}, "shares_of_the_lowest_empty_state_percent": {"Zr 4d": 83, "Se 4p": 7, "In 5p": 5, "Cu 3d": 1, "the rest": 3}}, "structure": {"cell": {"a": 3.806, "b": 14.279, "c": 9.879}, "sites": [["Cu", "4c", 0, 0.4661, 0.25], ["In", "4c", 0, 0.7334, 0.25], ["Zr", "4a", 0, 0, 0], ["Se", "8f", 0, 0.3688, 0.0506], ["S", "4c", 0, 0.0593, 0.25]], "relaxed_in": "r²SCAN", "starting_structure": "a calculated one from the Open Quantum Materials Database"}, "ground_state": {"method": "r²SCAN", "program": "our DFT code", "energy_above_hull_meV_per_atom": 48, "magnetic_order": "none"}, "notes_on_the_results": {"notes": ["Part of In 5p lies far down, among the s bands, which pull its lower mark down to −13.6 eV, and can pull its centre too, which comes out at −5.78 eV, so neither is given as a value.", "Part of Zr 4d lies far down, among the s bands, which pull its lower mark down to −9.8 eV, and can pull its centre too, which comes out at −3.63 eV, so neither is given as a value."]}, "run_times": {"this_property": ["Our DFT code, r²SCAN single point with density of states (12 atoms, 192 k-points, 1,350-point k-mesh for the density of states): 87 s on 16 vCPUs (Intel Xeon)."]}}